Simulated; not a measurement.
{"formula": "SrCe2ZnN4", "space_group": "Cmcm", "property": "orbital make-up of the electronic states", "method": {"name": "r²SCAN, with Löwdin's projections of the states", "program": "our DFT code", "known_error": "In our tests on 61 crystals, our DFT code and VASP agreed within 0.05 eV on a centre and 1 point on a share nine times in ten, but another choice of orbitals often changes a share by 10 to 60% of itself, and typically moves a centre by 0.1 eV, or by 0.3 for an early metal's d and 0.7 for a metal's p."}, "notes": ["Our DFT code projects the states on free atoms' orbitals, made orthogonal by Löwdin's method, and our own script averages over energy, so counts and shares are approximate.", "A shell's centre is the mean energy of the middle 80% of its filled states, over all its element's atoms, and its marks are the means around their 10% and 90% points. Its count includes its share of the bonds, so a formally empty shell has one too.", "What a shell has below the lowest energy that is counted, as in the 2s bands of N, O and F, is left out, so its count can be short.", "In our tests against measurement (in arXiv:1505.05245 and arXiv:2007.11150), r²SCAN put the d states of Zn and Cd 1.6 to 3.2 eV too high.", "Energies are from the valence-band top, and states are counted down to −12 eV, or −17 for Zn 3d. A shell may have gaps between its marks, so its centre is a mean and needn't be a level. Weight in a distant band can pull a mark far out, and the centre too.", "The shares of the highest filled and the lowest empty state are means over any states that are degenerate with them. Those within 0.3 eV can differ, since a flatter band nearby can outweigh that state.", "The rest of the states lies in shells that aren't named, such as most elements' outer s, or in no orbital, as between the atoms. Most metals' empty p shells aren't projected on, so their neighbours' counts and shares take in part of that weight.", "The empty d shell of Sr is projected on for the shares, and not for the counts.", "The d shells of Sr and Ce are wide enough to take in part of the neighbours' states, so their weight in the filled states can be too high.", "These states are calculated without spin–orbit coupling, which would split Ce 4f.", "The remaining notes are on the crystal's structure and ground state.", "The gap in r²SCAN is typically 20 to 30% too narrow, by our tests."], "structure": {"cell": {"a": 3.585, "b": 11.808, "c": 11.782}, "sites": [["Sr", "4c", 0, 0.0995, 0.25], ["Ce", "8f", 0, 0.3686, 0.0533], ["Zn", "4c", 0, 0.833, 0.25], ["N", "4a", 0, 0, 0], ["N", "4c", 0, 0.4291, 0.25], ["N", "8f", 0, 0.2565, 0.6077]], "relaxed_in": "r²SCAN", "starting_structure": "a calculated one from the Alexandria database"}, "values": {"filled_shells": {"Ce 5d": {"electrons_per_atom": 1.8, "centre_eV": -2.23, "lower_mark_eV": -5.9, "upper_mark_eV": -0.9}, "Ce 4f": {"electrons_per_atom": 1.0, "centre_eV": -0.85, "lower_mark_eV": -2.4, "upper_mark_eV": -0.3}, "Zn 3d": {"electrons_per_atom": 9.9, "centre_eV": -6.24, "lower_mark_eV": -6.4, "upper_mark_eV": -5.3}, "N 2p": {"electrons_per_atom": 4.1, "centre_eV": -1.55, "lower_mark_eV": -3.5, "upper_mark_eV": -0.4}}, "shares_within_0.3_eV_of_the_valence_band_top_percent": {"N 2p": 69, "Ce 4f": 17, "Ce 5d": 3, "Sr 4d": 3, "Zn 3d": 2, "the rest": 6}, "shares_within_0.3_eV_of_the_conduction_band_bottom_percent": {"Ce 4f": 93, "Ce 5d": 5, "Sr 4d": 1, "N 2p": 1, "the rest": 1}, "shares_of_the_highest_filled_state_percent": {"N 2p": 74, "Ce 4f": 13, "Sr 4d": 2, "Ce 5d": 1, "Zn 3d": 1, "the rest": 8}, "shares_of_the_lowest_empty_state_percent": {"Ce 4f": 85, "Ce 5d": 10, "Sr 4d": 3, "N 2p": 1, "the rest": 1}}, "ground_state": {"method": "r²SCAN", "program": "our DFT code", "energy_above_hull_meV_per_atom": 0, "magnetic_order": "none"}, "run_times": {"this_property": ["Our DFT code, r²SCAN single point with density of states, 2 runs (16 atoms, 147 k-points, 1,280-point k-mesh for the density of states): 28 to 87 s each on 16 vCPUs.", "Of these, the runs added for the analysis of the shells (methods run: r²SCAN) used 23 vCPU-minutes.", "Of these, the runs added for the analysis of the band edges (methods run: r²SCAN) used 7.5 vCPU-minutes.", "A calculation may also rest on runs that weren't added for it."]}}